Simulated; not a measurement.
{"formula": "SrCa3Si2", "space_group": "Pmc2_1", "property": "Seebeck coefficient against doping and temperature", "of": {"carriers": "holes"}, "method": {"name": "Boltzmann equation at a constant relaxation time, on r²SCAN's bands with spin–orbit coupling", "program": "The DFT code and BoltzTraP2 26.3.1", "known_error": "In our tests on 18 doped crystals with gaps under 1 eV in r²SCAN, it missed 76 measured coefficients by 24 μV/K in the median, and nine in ten by under 100. Our checks add no k-points between the lines that a note describes, so a value can occasionally be off by several times what they show, above all where many bands cross near an edge, as in a supercell."}, "notes": ["The undoped values hang on the gap, and the coefficient above all on the assumption that electrons and holes have the same relaxation time. At 300 K they hold only for a perfect crystal, since a real one's defects can outnumber so few carriers.", "Each mass is that of one parabolic band with as many holes and the same conductivity or Seebeck coefficient. Those are of the holes alone, and count the undoped crystal's own among them.", "The values without an axis are for grains of all orientations side by side.", "While one sign of carrier conducts, the coefficient depends on how the relaxation time changes with energy, and not on its length. The second set of values has scattering in proportion to the density of states, which in doped crystals missed measurements by more, nearly always falling short, and sometimes had the wrong sign.", "Doping only moves the Fermi level in the static crystal's bands, which is crude at 10²¹ per cm³. Phonon drag and polarons are left out, and whether the crystal can be so doped or so heated isn't calculated."], "caution": "Some of these results are doubtful; see the notes after them.", "values": {"net_doping_per_cm3": [1e+18, 1e+19, 1e+20, 1e+21], "seebeck_coefficient_microvolt_per_K": {"300 K": [517, 321, 147, 51], "600 K": [586, 434, 245, 97], "900 K": [-166, 365, 310, 141]}, "seebeck_coefficient_with_scattering_by_density_of_states_microvolt_per_K": {"300 K": [457, 262, 86, -3], "600 K": [311, 352, 164, 15], "900 K": [-362, -51, 216, 52]}, "seebeck_coefficient_by_axis_microvolt_per_K": {"a": {"300 K": [578, 383, 218, 69], "600 K": [573, 509, 316, 130], "900 K": [-296, 298, 364, 180]}, "b": {"300 K": [520, 324, 143, 94], "600 K": [546, 449, 264, 148], "900 K": [-348, 258, 348, 191]}, "c": {"300 K": [508, 312, 133, 30], "600 K": [595, 407, 216, 62], "900 K": [162, 427, 275, 100]}}, "conductivity_over_relaxation_time_1e18_per_ohm_m_s": {"300 K": [0.039, 0.38, 3.4, 21], "600 K": [0.028, 0.27, 2.5, 17], "900 K": [0.15, 0.21, 1.8, 13]}, "conductivity_over_relaxation_time_by_axis_1e18_per_ohm_m_s": {"a": {"300 K": [0.015, 0.15, 1.6, 27], "600 K": [0.021, 0.19, 2.0, 20], "900 K": [0.25, 0.23, 1.7, 16]}, "b": {"300 K": [0.0079, 0.078, 0.71, 4.0], "600 K": [0.0062, 0.057, 0.54, 4.1], "900 K": [0.067, 0.059, 0.42, 3.6]}, "c": {"300 K": [0.095, 0.93, 7.9, 33], "600 K": [0.058, 0.57, 5.1, 26], "900 K": [0.14, 0.35, 3.1, 19]}}, "undoped_seebeck_coefficient_microvolt_per_K": {"300 K": -484, "600 K": -305, "900 K": -254}, "undoped_seebeck_coefficient_with_scattering_by_density_of_states_microvolt_per_K": {"300 K": -1013, "600 K": -538, "900 K": -363}, "undoped_seebeck_coefficient_by_axis_microvolt_per_K": {"a": {"300 K": -1038, "600 K": -510, "900 K": -347}, "b": {"300 K": -816, "600 K": -498, "900 K": -398}, "c": {"300 K": 593, "600 K": 223, "900 K": 46}}, "undoped_conductivity_over_relaxation_time_1e18_per_ohm_m_s": {"300 K": 7.9e-06, "600 K": 0.011, "900 K": 0.17}, "undoped_conductivity_over_relaxation_time_by_axis_1e18_per_ohm_m_s": {"a": {"300 K": 1.3e-05, "600 K": 0.02, "900 K": 0.3}, "b": {"300 K": 2.9e-06, "600 K": 0.0047, "900 K": 0.08}, "c": {"300 K": 7.7e-06, "600 K": 0.0095, "900 K": 0.13}}, "undoped_carriers_of_each_sign_per_cm3": {"300 K": 57000000000000.0, "600 K": 1e+17, "900 K": 2e+18}, "fermi_level_below_the_valence_band_top_eV": {"300 K": [-0.09, -0.03, 0.05, 0.19], "600 K": [-0.25, -0.14, -0.01, 0.16], "900 K": [-0.38, -0.27, -0.09, 0.11]}, "conductivity_mass_in_electron_masses": {"300 K": [0.72, 0.73, 0.83, 1.3], "600 K": [1.0, 1.0, 1.1, 1.7], "900 K": [1.5, 1.5, 1.6, 2.2]}, "seebeck_mass_in_electron_masses": {"300 K": [1.2, 1.2, 1.3, 1.7], "600 K": [1.5, 1.5, 1.5, 1.7], "900 K": [1.7, 1.7, 1.7, 1.9]}, "highest_power_factor_over_relaxation_time_1e10_W_per_m_K2_s": {"300 K": 7.6, "600 K": 19, "900 K": 27}, "doping_at_that_power_factor_per_cm3": {"300 K": 4e+20, "600 K": 4e+20, "900 K": 6e+20}, "seebeck_coefficient_at_that_power_factor_microvolt_per_K": {"300 K": 82, "600 K": 152, "900 K": 172}, "with_a_coefficient_of_at_least_100_microvolt_per_K": {"highest_power_factor_over_relaxation_time_1e10_W_per_m_K2_s": {"300 K": 7.5}, "doping_at_that_power_factor_per_cm3": {"300 K": 3e+20}, "seebeck_coefficient_at_that_power_factor_microvolt_per_K": {"300 K": 101}}, "gap_of_these_bands_eV": 0.64}, "structure": {"cell": {"a": 4.876, "b": 9.045, "c": 7.881}, "sites": [["Sr", "2a", 0, 0.0704, 0], ["Ca", "2a", 0, 0.3294, 0.3695], ["Ca", "2b", 0.5, 0.1801, 0.6691], ["Ca", "2b", 0.5, 0.4265, 0.043], ["Si", "2a", 0, 0.357, 0.7565], ["Si", "2b", 0.5, 0.1485, 0.28]], "relaxed_in": "r²SCAN", "starting_structure": "a calculated one from the Alexandria database"}, "ground_state": {"method": "r²SCAN", "program": "dft", "energy_above_hull_meV_per_atom": 6, "magnetic_order": "none"}, "notes_on_the_results": {"notes": ["The undoped crystal's own electrons and holes change the coefficient by 10 μV/K or more up to 10¹⁸ per cm³ at 600 K and up to 10¹⁹ at 900 K, and the second set's often at heavier doping and lower temperature too. Those values, of which some even have their sign reversed, hang on the gap, and on giving electrons and holes the same relaxation time. r²SCAN usually makes a gap too narrow. HSE06 gives these bands a gap of 0.81 eV.", "The bands have a gap of 0.64 eV, against a gap of 0.65 eV without spin–orbit coupling.", "Within 0.3 eV of their top, the valence bands have maxima at Γ (one valley), at Γ (one valley, 0.12 eV lower), at a point near k = (0.11, 0.5, 0) (2 valleys, 0.17 eV lower) and at the zone-boundary point k = (0, 0.5, 0) (one valley, 0.23 eV lower). Here k is in the reciprocal axes of the conventional cell. Valleys with a barrier of under 15 meV between them count as one. Where two bands cross, the interpolation can make the crossing look like a valley.", "The sums count the calculated bands' states within 1.2 eV of the band edges, with BoltzTraP2's limit on the Fermi function's argument (fd._FD_XMAX) set to 60. For the second set, our script finds the mean squared velocity at each energy in bins of 0.005 meV, on up to eight randomly shifted k-meshes.", "BoltzTraP2 interpolated the bands from 574 k-points that symmetry leaves distinct, and misses further points near the edges by about 1 meV. The crystal's lattice planes lie up to 9.0 Å apart, so each k-point near a band edge was put on a line of 12 across the zone, at right angles to those planes. As a check, the sums were repeated with lines of half as many, and with a Fourier series that is smoother from one line to the next, each time with other random shifts. That changes the given tables of Seebeck coefficients and conductivities by 3% or less, with a coefficient's size taken as at least 86 μV/K and at most 500.", "The highest power factor is sought among the dopings of 10¹⁷ to 10²¹ per cm³ that give the coefficient the carriers' own sign, and leave the Fermi level within 0.5 eV of the gap. At 300 K its coefficient is under 100 μV/K in size, so the carriers' own conduction of heat would leave a poor thermoelectric.", "The remaining notes are on the crystal's structure and ground state.", "At its size, the gap in r²SCAN is typically 20 to 40% too narrow, by our tests, and can be under half the real one."]}, "run_times": {"this_property": ["r²SCAN+SOC single point with band energies, 4 runs (12 atoms, 48 k-points): from 24 s (bands at 30 k-points) to 81 s (bands at 98 k-points) on 16 vCPUs (AMD EPYC), summing to 3.0 min.", "r²SCAN+SOC single point with band energies, 2 runs (12 atoms, 48 k-points): 87 s (bands at 179 k-points) and 3.5 min (bands at 178 k-points) on 16 vCPUs (Intel Xeon).", "BoltzTraP2, band interpolation and Boltzmann transport, 3 runs (12 atoms, 34 bands): from 25 s to 43 s (both of those: 574 irreducible k-points) on 4 vCPUs (Intel Xeon), summing to 1.8 min.", "BoltzTraP2, band interpolation and search for valleys (12 atoms, 34 bands, 223 irreducible k-points): 8 s on 4 vCPUs (AMD EPYC).", "Together these used 2.2 vCPU-hours."]}}